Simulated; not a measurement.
{"formula": "Cu2ZnGeTe4", "space_group": "I-42m", "property": "lattice thermal conductivity", "of": {"temperature_K": 600}, "method": {"name": "the phonons' Boltzmann equation with three-phonon, four-phonon and isotope scattering but none by electrons, and wave-like tunnelling between branches, on forces from r²SCAN+rVV10", "program": "The DFT code, phono3py 4.13 and FourPhonon 1.3, with our own scripts for the force constants", "known_error": "In our tests near 300 K, some in PBEsol, crystals that were too anharmonic for this method or had imaginary modes came out at 0.3 to 4 times the measured value."}, "notes": ["The crystal is taken as perfectly ordered, and any mixing of its elements on one kind of site, as in a solid solution, would usually lower the conductivity, and greatly if their masses differ widely.", "The supercells' electrons are smeared by 0.2 eV, which weakens any anomaly that comes from the Fermi surface.", "Wavevectors q are in the reciprocal axes of the conventional cell.", "The values leave out spin–orbit coupling.", "The remaining notes are on the crystal's structure and ground state.", "r²SCAN+rVV10 puts Cu's and Ag's filled d levels too high, so such a compound's gap is typically 0.6 to 1.1 eV too narrow, and can close."], "caution": "Some of these results are doubtful; see the notes after them.", "structure": {"cell": {"a": 5.994, "c": 11.917}, "sites": [["Cu", "4d", 0, 0.5, 0.25], ["Zn", "2a", 0, 0, 0], ["Ge", "2b", 0, 0, 0.5], ["Te", "8i", 0.2487, 0.2487, 0.3674]], "relaxed_in": "r²SCAN+rVV10", "starting_structure": "a calculated one from the Materials Project"}, "values": {"conductivity_W_per_m_K": null}, "ground_state": {"method": "r²SCAN+rVV10", "program": "dft", "energy_above_hull_meV_per_atom": 14, "magnetic_order": "none"}, "notes_on_the_results": {"notes": ["The conductivity isn't settled, since in displacements as large as thermal motion's at 600 K the cubic forces are 30.0% of the harmonic ones, and we trust force constants of the lattice at rest only up to 30%. Its phonons' widths are on average 3.1% of their frequencies. The fitted force constants give no imaginary phonon.", "The solution itself came to 4.66 W/(m K), as a mean over directions. That and the figures below may be far off, and count as no values. In our tests, crystals that were too anharmonic mostly came out at 0.4 to 0.9 times their measured conductivities, but CuI at 4 times. The force constants were fitted to the forces in 140 randomly displaced supercells, without the long-range forces of Born charges, which need a gap.", "By direction, the solution came to 4.88 W/(m K) in the plane of a and b, and 4.23 along c.", "In r²SCAN+rVV10 the crystal has no gap, or one of under 0.1 eV. Heat that electrons carry, which is most of a good metal's, is left out, and so is their scattering of phonons. In our test, InAs, InSb and black phosphorus, whose calculated gaps are under 0.1 eV, came within 13% of their measured conductivities. Cu, TiC and θ-TaN came within 15% of the lattice's part in published calculations that have that scattering, but W was 4 times as high. Al was about 2 to 3.5 times as high as published even without it. TiN, HfN, TaC and NbC, which were checked for their high values, were 4 to 9 times as high as published lattice parts.", "The heat capacity is 1.53 MJ/(m³ K). In displacements as large as classical thermal motion's, the cubic forces are 30% of the harmonic ones. The strongest bonds set that figure, which says little of a loosely held atom. Over all the modes, most of which carry little heat, the phonons' widths are on average 3.1% of their frequencies, and would be 1.4% without four-phonon scattering. Four-phonon collisions make 28% of the scattering of those that carry the heat.", "Half of the heat is carried by phonons below 34 cm⁻¹, and nine tenths below 75, in a spectrum that reaches 232 and whose widest gap runs from 188 to 208. Half is carried by free paths of over 61 nm, in modes that hold 0.95% of the heat capacity. Half is carried by phonons that are faster than 2.1 km/s, and half by those that live longer than 34 ps. These medians follow whichever modes still carry the heat, so more scattering can raise them.", "By frequency, 23% of the heat is carried below 20 cm⁻¹, and from there, in steps of 10 cm⁻¹, the shares are 20, 19, 14, 5, 6, 5, 3 and 2%, with 4% above 100. By branch, counted from the lowest at each wavevector, the first 6 carry 28, 26, 24, 2, 2 and 3%, and the other 18 together 15%.", "These are the 8 modes with the largest shares of the heat on this mesh of 1,210 wavevectors, each with its number of equivalent wavevectors, its frequency, speed and lifetime, and their joint share: branch 3 at q = (1/11, 0, 0), ×4, 18 cm⁻¹, 3.6 km/s, 160 ps, 5.2%; branch 3 at q = (1/11, 0, 1/5), ×8, 30 cm⁻¹, 3.8 km/s, 61 ps, 4.0%; branch 3 at q = (0, 0, 1/5), ×2, 20 cm⁻¹, 3.6 km/s, 150 ps, 2.8%; branch 1 at q = (1/11, 0, 0), ×4, 12 cm⁻¹, 2.3 km/s, 210 ps, 2.7%; branch 2 at q = (1/11, 0, 0), ×4, 12 cm⁻¹, 2.3 km/s, 200 ps, 2.6%; branch 3 at q = (1/11, 1/11, 0), ×4, 28 cm⁻¹, 3.9 km/s, 75 ps, 2.4%; branch 3 at q = (1/11, 1/11, 1/5), ×8, 37 cm⁻¹, 4.0 km/s, 35 ps, 2.2%; branch 2 at q = (1/11, 0, 1/5), ×8, 18 cm⁻¹, 2.3 km/s, 88 ps, 2.1%. The modes nearest Γ also stand for the longer waves that the mesh misses, so their shares, and those of the lowest frequencies, depend on the mesh. The four-phonon rates are sampled at random, so the lifetime and share of a mode that is scattered mostly that way can be far off.", "It would be 44% higher without four-phonon scattering, 1% higher with one isotope of each element, and 1% lower by relaxation times, which treat every collision as resisting the flow. Tunnelling between modes gives 3% of it, or 0.14 W/(m K), which is left out of the shares of the heat above. Tunnelling isn't calculated again for any figure in grains, with one isotope or without four-phonon scattering. Our own correction for the longest sound waves, which phono3py's mesh samples poorly, gives 13% of the conductivity. In grains of 100 nm, whose walls scatter every phonon, it is 2.64 W/(m K), or 57% as much.", "A separate calculation of its harmonic spectrum, by frozen waves, found no imaginary mode at its own wavevectors."]}, "run_times": {"this_property": ["Drawing of randomly displaced supercells: 1 s on 4 vCPUs (AMD EPYC).", "r²SCAN+rVV10 single point, 144 runs: from 14 s (32 atoms, 16 k-points) to 73 s (40 atoms, 60 k-points) on 16 vCPUs, summing to 61 min.", "phono3py and FourPhonon, phonon Boltzmann transport with three-phonon scattering and randomly sampled four-phonon processes, after a fit of force constants to given forces (8 atoms, 1,210 three-phonon q-points): 2.0 min on 16 vCPUs (AMD EPYC).", "Together these used 17 vCPU-hours."]}}